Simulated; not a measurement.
{"formula": "In3Ga5", "space_group": "P4/mmm", "property": "orbital make-up of the electronic states", "method": {"name": "r²SCAN, with Löwdin's projections of the states", "program": "our DFT code", "known_error": "In our tests on 61 crystals, our DFT code and VASP agreed within 0.05 eV on a centre and 1 point on a share nine times in ten, but another choice of orbitals often changes a share by 10 to 60% of itself, and typically moves a centre by 0.1 eV, or by 0.3 for an early metal's d and 0.7 for a metal's p."}, "notes": ["Our DFT code projects the states on free atoms' orbitals, made orthogonal by Löwdin's method, and our own script averages over energy, so counts and shares are approximate.", "A shell's centre is the mean energy of the middle 80% of its filled states, over all its element's atoms, and its marks are the means around their 10% and 90% points. Its count includes its share of the bonds, so a formally empty shell has one too.", "Energies are from the Fermi level, and states are counted down to −17 eV. A shell may have gaps between its marks, so its centre is a mean and needn't be a level. Weight in a distant band can pull a mark far out, and the centre too.", "Densities of states are of both spins, and are converged to about 5%, except beside narrow peaks and in dips. Those at the Fermi level are averaged over about 0.1 eV, so beside a steep edge they take in its tail.", "The rest of the states lies in shells that aren't named, such as most elements' outer s, or in no orbital, as between the atoms.", "These states are calculated without spin–orbit coupling, which would split In 5p."], "structure": {"cell": {"a": 3.153, "c": 16.977}, "sites": [["In", "1a", 0, 0, 0], ["In", "2h", 0.5, 0.5, 0.1528], ["Ga", "1b", 0, 0, 0.5], ["Ga", "2g", 0, 0, 0.2847], ["Ga", "2h", 0.5, 0.5, 0.3928]], "relaxed_in": "r²SCAN", "starting_structure": "a calculated one from the Alexandria database"}, "values": {"filled_shells": {"In 5s": {"electrons_per_atom": 1.3, "centre_eV": -4.56, "lower_mark_eV": -8.6, "upper_mark_eV": -1.0}, "In 5p": {"electrons_per_atom": 1.7, "centre_eV": -3.8, "lower_mark_eV": -8.3, "upper_mark_eV": -0.6}, "Ga 4s": {"electrons_per_atom": 1.3, "centre_eV": -5.09, "lower_mark_eV": -9.7, "upper_mark_eV": -1.1}, "Ga 4p": {"electrons_per_atom": 1.7, "centre_eV": -4.29, "lower_mark_eV": -9.2, "upper_mark_eV": -0.7}}, "states_at_the_fermi_level_per_eV_per_atom": 0.42, "mean_states_per_eV_per_atom_in_ranges_from_the_fermi_level": {"−1.5 to 0 eV": 0.39, "−0.3 to 0 eV": 0.4, "0 to 0.3 eV": 0.42, "0 to 1.5 eV": 0.41}, "shares_at_the_fermi_level_percent": {"Ga 4p": 41, "In 5p": 26, "Ga 4s": 19, "In 5s": 12, "the rest": 3}, "states_at_the_fermi_level_per_eV_per_atom_of_its_element": {"In 5s": 0.14, "In 5p": 0.29, "Ga 4s": 0.13, "Ga 4p": 0.28}}, "ground_state": {"method": "r²SCAN", "program": "our DFT code", "energy_above_hull_meV_per_atom": 107, "magnetic_order": "none"}, "notes_on_the_results": {"notes": ["Within 1.5 eV of the Fermi level the density of states, per eV and atom and averaged over about 0.1 eV, is highest (0.44) at the upper end of that range. Within 1.5 eV of the Fermi level it is lowest (0.34) at −1.30 eV.", "The remaining notes are on the crystal's structure and ground state.", "The crystal's relaxation began in space group Cmmm with 8 atoms in the primitive cell, and ended within 0.03 Å of the higher symmetry of space group P4/mmm."]}, "run_times": {"this_property": ["Our DFT code, r²SCAN single point with density of states (8 atoms, 363 k-points, 1,764-point k-mesh for the density of states): 16 s on 16 vCPUs (Intel Xeon)."]}}